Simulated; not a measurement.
{"formula": "TiFeAl2", "space_group": "F-43m", "property": "band gap", "method": {"name": "HSE06, without phonons or spin–orbit coupling", "program": "dft", "known_error": "In our tests HSE06 closed several narrow gaps, of up to 0.3 eV, and an optical one of 0.75 eV. A zero can also be false where the real crystal has a lower symmetry."}, "notes": ["The remaining notes are on the crystal's structure and ground state.", "r²SCAN puts the magnetic metals Cr, Fe and Co too low in energy beside many of their compounds, so one that has been made can seem unstable, most of all where that element is among its competing phases.", "r²SCAN can give a metal moments that are too large, or that the real one lacks, and can choose the wrong order."], "caution": "The crystal's structure or ground state is in some doubt; see the notes after the results.", "structure": {"cell": {"a": 6.036}, "sites": [["Ti", "4a", 0, 0, 0], ["Fe", "4c", 0.25, 0.25, 0.25], ["Al", "4b", 0.5, 0.5, 0.5], ["Al", "4d", 0.75, 0.75, 0.75]], "relaxed_in": "r²SCAN", "starting_structure": "a calculated one from the Open Quantum Materials Database"}, "values": {"band_gap_eV": 0.0}, "ground_state": {"method": "r²SCAN", "program": "dft", "energy_above_hull_meV_per_atom": 87, "band_gap_eV": 0.0, "magnetic_order": "antiferromagnetic"}, "notes_on_the_results": {"notes": ["The valence and conduction bands overlap, by at least 0.49 eV.", "The remaining notes are on the crystal's structure and ground state.", "In its magnetic order, a distortion strains the crystal by up to 0.2%, which is averaged out in the structure that is given."]}, "run_times": {"this_property": ["HSE06 single point with band energies (8 atoms, 196 k-points, bands at 8 k-points, spin-polarised): 11 min on 16 vCPUs (AMD EPYC).", "HSE06 single point (8 atoms, 196 k-points, spin-polarised): 1.9 min on 16 vCPUs (AMD EPYC).", "Together these used 3.6 vCPU-hours."]}}